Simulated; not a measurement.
{"formula": "Cu2CdSiTe2S2", "space_group": "Fmm2", "property": "electric field gradients and quadrupole couplings", "method": {"name": "r²SCAN", "program": "dft", "known_error": "In our tests on 74 crystals, 83 quadrupole couplings of various elements lay typically 10% from the measured ones, and within 25% four times in five, though small ones can be far off."}, "notes": ["The gradients are for atoms at rest. Vzz is the tensor's principal value of largest size. A coupling is the size of eQVzz/h, for the isotope's tabulated quadrupole moment Q (Stone, IAEA, INDC(NDS)-0833, 2021).", "Spin–orbit coupling is left out, which can move the gradients at and beside Te. In our tests it moved some heavy elements' by next to nothing, and Bi's in Bi₂Se₃ by over half.", "The remaining notes are on the crystal's structure and ground state.", "r²SCAN puts Cu's and Ag's filled d levels too high, so such a compound's gap is typically 0.6 to 1.1 eV too narrow, and can close."], "caution": "Some of these results are doubtful; see the notes after them.", "values": {"sites": {"Cu": {"Vzz_1e21_V_per_m2": 1.68, "asymmetry": 0.47, "Vzz_axis": "at 83° to its shortest bond (to S)", "isotope": "63Cu", "quadrupole_coupling_size_MHz": 8.93, "highest_NQR_line_MHz": 4.62}, "Cd": {"Vzz_1e21_V_per_m2": 6.44, "asymmetry": 0.82}, "Si": {"Vzz_1e21_V_per_m2": -0.092, "asymmetry": 0.33}, "Te": {"Vzz_1e21_V_per_m2": 36.9, "asymmetry": 0.79}, "S": {"Vzz_1e21_V_per_m2": 10.1, "asymmetry": 0.32, "isotope": "33S", "quadrupole_coupling_size_MHz": 16.9, "highest_NQR_line_MHz": 8.61}}}, "structure": {"cell": {"a": 8.194, "b": 8.265, "c": 11.006}, "sites": [["Cu", "8b", 0.25, 0.25, 0], ["Cd", "4a", 0, 0, 0.2079], ["Si", "4a", 0, 0, 0.7114], ["Te", "8c", 0, 0.231, 0.859], ["S", "8d", 0.2143, 0, 0.5947]], "relaxed_in": "r²SCAN", "starting_structure": "a calculated one from the Open Quantum Materials Database"}, "ground_state": {"method": "r²SCAN", "program": "dft", "energy_above_hull_meV_per_atom": 77, "magnetic_order": "none"}, "notes_on_the_results": {"notes": ["By Löwdin's projections, Cu's d orbitals hold 9.84 electrons, and dxy + dx²−y² − (dxz + dyz)/2 − dz² is 0.00, with z along the axis of Vzz. These counts move charge from anions to cations, so they compare only between sites with like neighbours, and to about 0.03 electron. A positive imbalance makes Vzz more positive, but uneven p orbitals, which aren't counted, often outweigh it.", "Where the asymmetry is near 1, Vzz's sign and axis say little."]}, "run_times": {"this_property": ["r²SCAN single point with electric field gradients (8 atoms, 200 k-points): 19 s on 4 vCPUs (AMD EPYC).", "r²SCAN single point (8 atoms, 200 k-points): 26 s on 4 vCPUs (AMD EPYC).", "Together these used 3.0 vCPU-minutes."]}}